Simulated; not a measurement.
{"formula": "Mn3Sn2Ge", "space_group": "P6/mmm", "property": "surface energy and work function", "of": {"face": "(1 0 -1 0)", "terminations": ["Sn, with 2 Mn at 0.75 Å beneath it as cut", "MnGe, with Sn at 1.50 Å beneath it as cut"]}, "method": {"name": "r²SCAN on a slab", "program": "dft", "known_error": "In our r²SCAN tests on four faces of Fe and Ni, work functions were 0.25 to 1.0 eV too low, and Fe's mean surface energy matched measurement; other magnets' are untested."}, "notes": ["The slab was started in the crystal's magnetic order, and no other was tried at the face.", "The surface stress is rough: in our test on one face of a metal, it went from 0.8 to 1.9 N/m with the mesh and the thickness.", "The moments are sizes, for each element's outermost atoms, however deep those lie. Each is within a sphere whose radius is about 0.4 of its atom's shortest bond, so a change in that bond at the face changes the value by that alone.", "The cut breaks 8.3 Mn–Ge (2.60 Å), 8.3 Mn–Mn (2.60 Å), 8.3 Mn–Sn (2.75 Å) and 4.2 Sn–Sn (3.00 Å) bonds per nm², for the two new faces together.", "The slab's two sides differ, so its energy and stress are their means, and any pair of numbers is in the order of the terminations.", "The slab is bare and stoichiometric. A learned potential (PET-OMat) chose its cut and starting positions, from which r²SCAN relaxed it, with its middle held. A reconstruction may have been missed, and no other thickness was tried.", "The values leave out spin–orbit coupling.", "The remaining notes are on the crystal's structure and ground state.", "r²SCAN puts grey tin, the reference for Sn, about 0.1 eV per atom too far below white tin, the metal (against the real difference in Mehl et al., arXiv:2010.07168). So a metal's formation energy can be about 0.1 eV too high for each Sn atom, as our fit to measured intermetallics also finds, with a wide scatter. That changes its energy above the hull only where elemental Sn is a competing phase.", "r²SCAN can give a metal moments that are too large, or that the real one lacks, and can choose the wrong order."], "structure": {"cell": {"a": 5.199, "c": 4.619}, "sites": [["Mn", "3f", 0.5, 0, 0], ["Sn", "2d", "1/3", "2/3", 0.5], ["Ge", "1a", 0, 0, 0]], "relaxed_in": "r²SCAN", "starting_structure": "a calculated one from the Open Quantum Materials Database", "slab": {"atoms": 18, "thickness_A": 13.5, "surface_cell": {"a": 4.62, "b": 5.2, "gamma": 90.0}}}, "values": {"mean_surface_energy_J_per_m2": 1.04, "work_function_eV": [4.39, 4.28], "mean_tensile_surface_stress_averaged_over_directions_N_per_m": 0.4, "outer_atoms_move_out_from_slab_middle_A": [{"Sn": 0.24}, {"Mn": 0.1, "Ge": -0.14}], "moment_within_spheres_of_topmost_atoms_μB": [{"Mn": 3.48}, {"Mn": 3.8}], "their_moment_within_spheres_in_the_crystal_μB": [{"Mn": 2.76}, {"Mn": 2.76}]}, "ground_state": {"method": "r²SCAN", "program": "dft", "energy_above_hull_meV_per_atom": 91, "magnetic_order": "ferromagnetic"}, "notes_on_the_results": {"notes": ["Another cut of this face gives 1.02 J/m²."]}, "run_times": {"this_property": ["The learned potential PET-OMat, first guess at the structure, which DFT may not use (6 atoms): 16 s on 4 vCPUs (Intel Xeon).", "The learned potential PET-OMat, screening and relaxations of candidate slabs, 3 runs (at most 96 atoms): from 41 s (1 face) to 3.2 min (12 faces) on 16 vCPUs (AMD EPYC), summing to 4.7 min.", "r²SCAN relaxation in a fixed cell (18 atoms, 49 k-points, spin-polarised, cell with vacuum, 4 steps): 83 s on 4 vCPUs (Intel Xeon Platinum 8259CL).", "r²SCAN relaxation in a fixed cell (36 atoms, 28 k-points, spin-polarised, cell with vacuum, 6 steps): 80 s on 16 vCPUs (AMD EPYC).", "r²SCAN single point, 2 runs (spin-polarised): 15 s (6 atoms, 1,815 k-points) and 74 s (18 atoms, 121 k-points, cell with vacuum) on 4 vCPUs (AMD EPYC).", "r²SCAN single point (36 atoms, 66 k-points, spin-polarised, cell with vacuum): 6 s on one H100 GPU.", "r²SCAN single point (12 atoms, 990 k-points, spin-polarised): 85 s on 16 vCPUs (AMD EPYC).", "r²SCAN relaxation in a fixed cell, 3 runs (spin-polarised, cell with vacuum, 5 steps): from 36 s (18 atoms, 56 k-points) to 2.1 min (48 atoms, 21 k-points) on 16 vCPUs (AMD EPYC), summing to 3.7 min.", "r²SCAN single point, 5 runs (spin-polarised): from 71 s (12 atoms, 1,155 k-points) to 2.7 min (48 atoms, 55 k-points, cell with vacuum) on 16 vCPUs, summing to 10 min.", "r²SCAN single point (6 atoms, 1,980 k-points, spin-polarised): 3.6 min on 4 vCPUs (Intel Xeon).", "Together these used 6.1 vCPU-hours and 6 s of an H100.", "These runs were for 5 cuts of its faces together."]}}